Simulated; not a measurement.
{"fragment": "CoH(PF3)3", "formula": "CoP3HF9", "face": "Co(0001)", "about": "Part of a network of reactions for the thermal atomic layer deposition of Co on itself. The slab was cut from the crystal at rev-vdW-DF2's lattice (a = 2.478, c = 4.003 Å), and is 6.0 Å thick, with its lowest 50% of atoms held. It's a magnet in rev-vdW-DF2, with up to 1.7 μB on an atom, and the learned potentials that proposed its structures take no spin. In rev-vdW-DF2's tests of this slab with Cl, CO and an adatom, a finer k-mesh than the energies' moved an energy of adsorption by up to 0.02 eV (1.2%), a wider cell (where the site was the same) by 0.01 eV (0.7%), and more held layers by 0.02 eV (0.9%), where the percentages are of those energies' mean size. r²SCAN+rVV10 makes the clean slab a stronger magnet than rev-vdW-DF2 does (1.80 μB an atom against 1.67), and can stand apart on it: counted from CH₄ and H₂, it puts a C atom 0.67 eV higher, against at most 0.13 on the pure metals without spin.", "method": "Plane-wave PAW DFT. rev-vdW-DF2 made the structures and vibrations, from starts that learned potentials proposed, and r²SCAN+rVV10, optB88-vdW and RPBE are single points on those structures. optB88-vdW is close kin to rev-vdW-DF2, so their agreement shows little, and RPBE has no dispersion, so it binds large fragments too weakly. A star marks what is adsorbed. Each fragment is alone in its cell on a clean face, where a film that grows is crowded and rough. Energies are electronic, with no zero-point energy unless they say so. The slab is Co100, with its lowest 50 atoms held, in a cell of 1.33 nm² by 25 Å, with a dipole correction. Its k-mesh is 2×2 shifted for structures and 2×2 shifted for energies, which are extrapolated from a Gaussian smearing of 0.2 eV. Each energy had a search for lower electronic states. rev-vdW-DF2's also tested for a magnet, and the other methods have spin only where it found one. Free molecules and solids were relaxed in rev-vdW-DF2 too, in cells and meshes of their own, and each method has one cutoff for them and the slab. Atoms count as bonded within 1.22 times the sum of their covalent radii plus 0.1 Å, and hollows of different stacking aren't told apart. Wavenumbers are with the slab held still, so by the reduced mass the stretch of a bond to one of its atoms is too low, by up to about half where that atom is much the lighter.", "search": "The learned potential PET-MAD relaxed 112 starts, which were made by docking it at random sites. It then tried 96 changes to the lowest. Another learned potential relaxed 144 more starts. DFT relaxed 4 of the proposed structures.", "known_errors": ["Against 9 binding energies of H, O and small molecules on Ru, Rh and Ir, derived from measurements, the mean absolute error was 0.33 eV (29% of the mean size) in rev-vdW-DF2, 0.49 (43%) in r²SCAN+rVV10, 0.33 (29%) in optB88-vdW and 0.29 (25%) in RPBE. In rev-vdW-DF2, all of them were too strong. RPBE's error is mostly that of NH₃ and two alkanes, which it binds too weakly or not at all. In rev-vdW-DF2, 7 differences between them of over 0.2 eV (0.61 on average) were 25% off, and 100% had the right sign. So rev-vdW-DF2 missed our pass mark (0.2 eV and 25%, with differences under 50% off and 85% right in sign). Trends between faces are barely tested. No measured case had a halogen, a precursor or a large ligand, or was on Mo or a compound.", "In all 26 whole reactions that were checked against tabulated enthalpies (of metal halides, carbonyls and RuO₄), all four methods put the way from the gaseous precursor to the film too far uphill, by a mean 1.6 to 1.9 eV a molecule (47% to 57% of the mean size). Their spread doesn't show this error, and how it's shared among the steps is unknown.", "A random 75 early fragments were searched again, about three times as hard and from another seed. In rev-vdW-DF2 that found a state over 0.1 eV lower (3% of a mean formation energy) in 6 of them, by at most 0.8 eV. The larger ones among them had had about 50 to 65 starts on PET-MAD, where later ones have 112."], "first_starts_that_became_something_else_on_PET-MAD": {"CoH(PF2)(PF3)2* + F*": 21, "CoH(PF2)2(PF3)* + 2 F*": 14, "Co(PF3)3* + H*": 10, "Co(PF2)(PF3)2* + F* + H*": 9, "others": 16}, "formation_energy_eV": {"reaction": "Co(solid) + 9 HF(g) + 3 PH3(g) → CoH(PF3)3* + 8.5 H2(g)", "rev-vdW-DF2": -7.58, "r²SCAN+rVV10": -8.37, "optB88-vdW": -8.05, "RPBE": -4.44, "range": "3.93 eV, 55% of their mean size (0.79 eV without RPBE)", "signs": "agree"}, "in_rev-vdW-DF2": {"bonded": "Co to 3 Co; H to 2 Co", "bonds_to_the_slab_Å": {"Co1–Co(s)": [2.5, 2.55, 2.56], "H14–Co(s)": [1.77, 1.78]}, "own_bonds_Å": {"Co1–P3": 2.08, "F2–P3": 1.58, "P3–F4": 1.59, "P3–F5": 1.59, "Co1–P7": 2.08, "F6–P7": 1.59, "P7–F8": 1.58, "P7–F9": 1.59, "Co1–P11": 2.07, "F10–P11": 1.59, "P11–F12": 1.6, "P11–F13": 1.6, "Co1–H14": 1.72}, "bader_charge_e": -0.6, "bader_charges_e": {"Co1": 0.0, "F2": -0.79, "P3": 2.33, "F4": -0.81, "F5": -0.81, "F6": -0.81, "P7": 2.33, "F8": -0.79, "F9": -0.81, "F10": -0.79, "P11": 2.24, "F12": -0.81, "F13": -0.81}, "work_function_eV": {"clean": 5.22, "with_it": 5.55}, "d_band_centre_of_the_bonded_atoms_when_clean_eV": -1.39, "moment_of_the_cell_μB": {"clean": 165.6, "with_it": 165.25}, "largest_move_of_a_slab_atom_Å": 0.05, "wavenumbers_cm-1": "25 28 32 39 40 49 65 65 71 77 79 122 171 184 184 206 209 209 311 318 321 326 331 356 368 372 383 490 490 495 745 760 775 779 796 797 803 807 832 853 965 1018", "structure_Å": "Co1 0.00 0.00 2.10; F2 1.34 -0.97 4.76; P3 1.45 -1.03 3.19; F4 1.63 -2.60 3.08; F5 2.98 -0.62 3.09; F6 -1.44 2.71 3.07; P7 -0.17 1.77 3.18; F8 -0.18 1.65 4.76; F9 0.95 2.89 3.09; F10 -1.71 -0.98 4.41; P11 -1.68 -0.97 2.82; F12 -3.19 -0.45 2.68; F13 -1.98 -2.54 2.69; H14 1.22 0.69 1.11; Co(s) 0.05 1.49 0.03; Co(s) 1.32 -0.71 0.03; Co(s) -1.21 -0.71 0.04"}, "doubts": ["Some of these results are doubtful; see the notes after them."], "notes_on_the_results": {"doubts": ["In DFT 1 of its 4 starts didn't stay whole, and the lowest of those became CoH(PF3)2* + PF3*, so this minimum may be a high and short-lived one, whose energy is no guide to how strongly the face binds it."]}, "run_times": ["a search for a fragment's poses with the learned potential PET-MAD (114 atoms): 1,907 s on 16 vCPUs (Intel Xeon).", "relaxations with a learned potential, and not DFT (114 atoms): 29 s on one shared H100.", "rev-vdW-DF2 relaxation of a slab, 5 runs (100 to 114 atoms): 225 to 1,798 s each on 16 vCPUs (AMD EPYC, Intel Xeon).", "rev-vdW-DF2 single point on a slab, with a search for lower electronic states, 3 runs (100 to 114 atoms): 237 to 685 s each on 16 vCPUs (AMD EPYC, Intel Xeon).", "r²SCAN+rVV10 single point on a slab, with a search for lower electronic states, 2 runs (100 to 114 atoms): 804 to 836 s each on 16 vCPUs (Intel Xeon).", "optB88-vdW single point on a slab, with a search for lower electronic states, 2 runs (100 to 114 atoms): 289 to 642 s each on 16 vCPUs (AMD EPYC, Intel Xeon).", "RPBE single point on a slab, with a search for lower electronic states, 2 runs (100 to 114 atoms): 226 to 297 s each on 16 vCPUs (AMD EPYC).", "rev-vdW-DF2 force constants of an adsorbate by finite differences in the DFT code, 3 runs (114 atoms): 2,966 to 8,233 s each on 16 vCPUs (Intel Xeon)."]}